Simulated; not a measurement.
{"formula": "Ni4RhAl5", "space_group": "P4/mmm", "property": "electric field gradients and quadrupole couplings", "method": {"name": "r²SCAN", "program": "our DFT code", "known_error": "In our tests on 74 crystals, 83 quadrupole couplings of various elements lay typically 10% from the measured ones, and within 25% four times in five, though small ones can be far off."}, "notes": ["The gradients are for atoms at rest. Vzz is the tensor's principal value of largest size. A coupling is the size of eQVzz/h, for the isotope's tabulated quadrupole moment Q (Stone, IAEA, INDC(NDS)-0833, 2021). A site's number counts its element's sites in the structure's order."], "caution": "Some of these results are doubtful; see the notes after them.", "values": {"sites": {"Ni1": {"Vzz_1e21_V_per_m2": -0.29, "asymmetry": 0.0, "isotope": "61Ni", "quadrupole_coupling_size_MHz": 1.14, "highest_NQR_line_MHz": 0.57}, "Ni2": {"Vzz_1e21_V_per_m2": -0.43, "asymmetry": 0.0, "isotope": "61Ni", "quadrupole_coupling_size_MHz": 1.68, "highest_NQR_line_MHz": 0.838}, "Rh": {"Vzz_1e21_V_per_m2": 4.13, "asymmetry": 0.0}, "Al1": {"Vzz_1e21_V_per_m2": -0.08, "asymmetry": 0.0, "Vzz_axis": "along c", "isotope": "27Al", "quadrupole_coupling_size_MHz": 0.267, "highest_NQR_line_MHz": 0.08}, "Al2": {"Vzz_1e21_V_per_m2": -0.18, "asymmetry": 0.0, "Vzz_axis": "along c", "isotope": "27Al", "quadrupole_coupling_size_MHz": 0.637, "highest_NQR_line_MHz": 0.191}, "Al3": {"Vzz_1e21_V_per_m2": -0.1, "asymmetry": 0.0, "Vzz_axis": "along c", "isotope": "27Al", "quadrupole_coupling_size_MHz": 0.37, "highest_NQR_line_MHz": 0.111}}}, "structure": {"cell": {"a": 2.892, "c": 14.414}, "sites": [["Ni", "2g", 0, 0, 0.2052], ["Ni", "2g", 0, 0, 0.4016], ["Rh", "1a", 0, 0, 0], ["Al", "1d", 0.5, 0.5, 0.5], ["Al", "2h", 0.5, 0.5, 0.1073], ["Al", "2h", 0.5, 0.5, 0.3037]], "relaxed_in": "r²SCAN", "starting_structure": "a calculated one from the Alexandria database"}, "ground_state": {"method": "r²SCAN", "program": "our DFT code", "energy_above_hull_meV_per_atom": 11, "magnetic_order": "none"}, "notes_on_the_results": {"notes": ["At Al2, a coarser mesh of k-points changes the gradient by 5%.", "At Al3, a coarser mesh of k-points changes the gradient by 21%.", "By Löwdin's projections, Al1's p orbital along the axis of Vzz holds 0.82 electrons, and the two across it 0.82 each on average; Al2's p orbital along the axis of Vzz holds 0.78 electrons, and the two across it 0.77 each on average; Al3's p orbital along the axis of Vzz holds 0.83 electrons, and the two across it 0.82 each on average. These counts move charge from anions to cations, so they compare only between sites with like neighbours, and to about 0.03 electron. In our tests an imbalance of under 0.2 electron followed the gradient poorly.", "The gradient at Ni1 and Ni2 is less sure than the known error says. In our repeats of gradients over 0.3 × 10²¹ V/m² that passed our other checks, our DFT code's and VASP's sizes differed by over a quarter at 17 of 48 sites of Ni and 12 of 44 of Ir, against 4% of all others.", "At Ni1, Ni2 and Rh, a coarser mesh of k-points may change the gradient by up to a quarter, or by 0.04 × 10²¹ V/m² where it is small."]}, "run_times": {"this_property": ["Our DFT code, r²SCAN single point with electric field gradients (10 atoms, 3,136 k-points): 23 s on 16 vCPUs (AMD EPYC).", "Our DFT code, r²SCAN single point with electric field gradients (10 atoms, 1,452 k-points): 25 s on 4 vCPUs (AMD EPYC).", "Our DFT code, r²SCAN single point (10 atoms, 864 k-points): 24 s on 4 vCPUs (AMD EPYC).", "Together these used 9.4 vCPU-minutes."]}}